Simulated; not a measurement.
{"formula": "Mn4SnH2Si4B2O18", "space_group": "P-1", "property": "magnetic ordering temperature, exchange couplings and magnons", "method": {"name": "r²SCAN+U (U = 1.7 eV on Mn) fit to collinear orders' energies, with a classical Monte Carlo", "program": "The DFT code and UppASD 6.0.2", "known_error": "On oxides and fluorides with a U it was mostly too low, and came within a quarter of the measured ordering temperature for 7 of 9 in our first test but only 1 of 11 in a second, where it gave 0.1 to 2 times the measured one, and it was far too high for a ferromagnetic iodide."}, "notes": ["These values belong to the calculated collinear order, which may well not be the real one, and another order would have others.", "The couplings are from the energies of collinear orders, with the relaxed crystal held. 27 runs were made, in cells of up to 62 atoms. The k-meshes have 18 to 36 points.", "The model leaves out anisotropy, which can hold a collinear order against a small gain.", "The Curie–Weiss temperature is much rougher than an ordering temperature, and can have the wrong sign where couplings compete.", "A coupling's neighbours are the number of such pairs that an atom of its first site has, on average.", "With the same couplings, quantum spins S would have mean-field and Curie–Weiss temperatures (S + 1)/S times as large as these classical ones.", "With a U the couplings and magnons may still be too strong. Classical spins order too low, which can hide that in the temperature.", "An element's sites are numbered as they come in the structure.", "The values leave out spin–orbit coupling.", "The remaining notes are on the crystal's structure and ground state.", "In our tests on oxides of divalent Mn or Ni, the gap in r²SCAN with a U was mostly too narrow, by up to 1.8 eV.", "r²SCAN+U can choose the wrong magnetic order, or give one to a crystal that really has none."], "caution": "Some of these results are doubtful; see the notes after them.", "values": {"curie_temperature_K": null, "mean_field_temperature_K": null, "curie_weiss_temperature_K": -19, "model_keeps_the_order": false, "magnon_bandwidth_meV": null, "mean_spins_with_what_they_induce_μB": {"Mn1": 5.0, "Mn2": 5.0}, "chief_couplings": [{"pair": "Mn1–Mn2", "distance_Å": 3.49, "neighbours": 1, "spins": "opposed", "J_meV": -3.2}, {"pair": "Mn1–Mn2", "distance_Å": 3.51, "neighbours": 1, "spins": "opposed", "J_meV": -1.19}, {"pair": "Mn1–Mn2", "distance_Å": 5.05, "neighbours": 1, "spins": "opposed", "J_meV": -0.08}, {"pair": "Mn1–Mn2", "distance_Å": 5.94, "neighbours": 1, "spins": "opposed", "J_meV": -0.12}, {"pair": "Mn1–Mn2", "distance_Å": 6.06, "neighbours": 1, "spins": "opposed", "J_meV": -0.05}, {"pair": "Mn1–Mn1", "distance_Å": 4.76, "neighbours": 1, "spins": "parallel", "J_meV": 0.12}, {"pair": "Mn1–Mn1", "distance_Å": 4.94, "neighbours": 1, "spins": "parallel", "J_meV": -0.44}, {"pair": "Mn1–Mn1", "distance_Å": 6.71, "neighbours": 1, "spins": "parallel", "J_meV": 0.19}, {"pair": "Mn2–Mn2", "distance_Å": 4.82, "neighbours": 1, "spins": "parallel", "J_meV": -0.46}, {"pair": "Mn2–Mn2", "distance_Å": 4.87, "neighbours": 1, "spins": "parallel", "J_meV": -0.17}, {"pair": "Mn2–Mn2", "distance_Å": 5.11, "neighbours": 1, "spins": "parallel", "J_meV": -0.11}, {"pair": "Mn2–Mn2", "distance_Å": 6.61, "neighbours": 1, "spins": "parallel", "J_meV": 0.42}]}, "structure": {"cell": {"a": 6.99, "b": 7.37, "c": 7.678, "alpha": 78.27, "beta": 62.97, "gamma": 76.93}, "sites": [["Mn", "2i", 0.0415, 0.2878, 0.2638], ["Mn", "2i", 0.4547, 0.7234, 0.7357], ["Sn", "1a", 0, 0, 0], ["H", "2i", 0.3291, 0.9516, 0.3412], ["Si", "2i", 0.246, 0.6743, 0.2226], ["Si", "2i", 0.3168, 0.3269, 0.7572], ["B", "2i", 0.1795, 0.1239, 0.5686], ["O", "2i", 0.0239, 0.7472, 0.4101], ["O", "2i", 0.1464, 0.9571, 0.709], ["O", "2i", 0.1574, 0.2204, 0.963], ["O", "2i", 0.2495, 0.55, 0.734], ["O", "2i", 0.2507, 0.8052, 0.0223], ["O", "2i", 0.2824, 0.4552, 0.2065], ["O", "2i", 0.2815, 0.0839, 0.3606], ["O", "2i", 0.3332, 0.2291, 0.5765], ["O", "2i", 0.4354, 0.7254, 0.2639]], "relaxed_in": "r²SCAN+U (U = 1.7 eV on Mn)", "starting_structure": "a measured one from the Crystallography Open Database"}, "ground_state": {"method": "r²SCAN+U", "program": "dft", "energy_above_hull_meV_per_atom": 0, "magnetic_order": "ferrimagnetic"}, "notes_on_the_results": {"notes": ["They are fitted to E = −Σ J e·e over pairs of unit vectors, so a positive J favours parallel spins. There are 16 couplings, out to 6.7 Å, which take in those of longer bonds. Of the couplings, 4 are too small to tell from none, and taken as none. The fit misses the energies by 0.02 meV per spin, where those energies span 4.7 meV per spin.", "All of one atom's couplings add up to: Mn1 +4.51, Mn2 +4.32 meV. In such a sum each counts as positive where it favours this order. In the model, parallel spins lie 4.6 meV per spin above this order, with the structure held.", "Cooled in UppASD, the model ends in another collinear order, 0.31 meV per spin below this order. That gain is 12.2% of the cooled state's energy. In that state the Mn2–Mn2 pairs at 4.82 Å that are parallel in this order have a mean cosine of −1.00, and the Mn1–Mn1 pairs at 4.94 Å that are parallel in this order have a mean cosine of −1.00.", "In a classical Monte Carlo (UppASD) the cooled state orders at 6.7 K, against 19 K in mean field. Since that state isn't the collinear order that was calculated, neither of its temperatures is given as a value.", "The remaining notes are on the crystal's structure and ground state.", "Its opposed Mn moments are equal, as in an antiferromagnet, and it counts as ferrimagnetic only because no symmetry relates their sites."]}, "run_times": {"this_property": ["r²SCAN+U single point, 27 runs (spin-polarised): from 12 s (31 atoms, 36 k-points) to 30 s (62 atoms, 18 k-points) on 16 vCPUs (AMD EPYC), summing to 9.8 min.", "UppASD, classical Heisenberg Monte Carlo temperature scan with the model's ground state (4 spins and 17 couplings per cell, supercells of some thousands of spins): 34 s on 16 vCPUs (AMD EPYC).", "Together these used 2.8 vCPU-hours."]}}